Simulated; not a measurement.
{"material": "amorphous Ge₀.₉La₀.₁O₁.₄₂N₀.₃₅ on GaN", "family": "amorphous insulators on GaN and silicon carbide", "design": {"channel": "GaN", "host": "Ge", "guest": "La", "share": 0.1, "nitrogen": 0.2}, "what": "one periodic stack of amorphous Ge₀.₉La₀.₁O₁.₄₂N₀.₃₅ and GaN(0001), with two interfaces", "formula": "Ga120La4Ge37H18N136O65", "method": "Quenched from the melt with the learned potential PET-MAD, and partly relaxed in r²SCAN with the channel's inner planes held. The barriers use this stack's line-up, HSE06 edges for the channel, and dielectric-dependent PBE0 edges for the vibrating glass. The channel is two mirrored halves, whose backs are capped with hydrogen and face each other across a gap.", "check_against_measurements": {"summary": "Barriers for holes were compared with 18 photoemission values from three groups, mostly of simple oxides on GaN. A change of insulator within one group's values was 0.63 eV off, against 1.03 eV for predicting no change, but among the metal oxides alone it was hardly better than predicting no change. Barriers for electrons failed the same check (1.6 eV off, no better than no change), and oxynitrides, the interface's own dipole and the other properties are unchecked.", "properties": {"barrier for holes": {"bar": "missed, with an error in a change of 0.63 eV, where 0.5 was allowed and predicting no change gives 1.03", "least_change_taken_as_resolved": "0.65 eV"}}, "failed": {"barrier for electrons": "an error in a change of 1.63 eV, against a bar of 0.50 and 1.60 for predicting no change"}}, "known_limit": "Against 12 measured cases on GaN and SiC, ten of this method's conduction edges were within about 0.8 eV, as often high as low. MgO's was about 3 eV too low, and that of an oxide of Al and Ti 1.5 eV too high. So a change in the barrier for electrons between insulators was no better than predicting none.", "caveats": ["By our own rule, a cell is partly crystallised if its cations' strongest Bragg peak is over half a perfect crystal's. Glassy ones have 0.15 to 0.4 of it, and some lie between.", "The hybrid's gaps of these glasses can miss those of real films by about 2 eV either way. Silica's is 9.9 eV against a measured 8.9 (Afanas'ev and Stesmans, 2000), and MgO's barriers on GaN are 2.3 eV for holes and 0.1 for electrons, against a measured 1.2 and 2.8 (Supardan and colleagues, 2019)."], "quench_ps": 13.8, "partly_crystallised": false, "strongest_bragg_peak_of_the_cations": 0.289, "barriers_ev": {"electrons": 0.847, "holes": 1.024}, "r2scan_gap_at_one_k_point_ev": 0.15, "largest_force_left_ev_angstrom": 0.138, "structure_from_learned_potential": {"lattice_angstrom": [[9.567, 5.524, 0.0], [-9.567, 5.524, 0.0], [0.0, 0.0, 45.921]], "sites_fractional": [["Ga", 0.0006, 0.4978, 0.6113], ["Ga", 0.1605, 0.8284, 0.6105], ["Ga", 0.0057, 0.9988, 0.6123], ["Ga", 0.1558, 0.3236, 0.6107], ["Ga", 0.3281, 0.6653, 0.6113], ["Ga", 0.3285, 0.1666, 0.6097], ["Ga", 0.4921, 0.4978, 0.6084], ["Ga", 0.6614, 0.8274, 0.6088], ["Ga", 0.4977, 0.9925, 0.6125], ["Ga", 0.6579, 0.3316, 0.6093], ["Ga", 0.8279, 0.6651, 0.6068], ["Ga", 0.8252, 0.1662, 0.6107], ["N", 0.1639, 0.665, 0.5965], ["N", 0.3311, 0.997, 0.5994], ["N", 0.1623, 0.1632, 0.5957], ["N", 0.3213, 0.4956, 0.5977], ["N", 0.4945, 0.8283, 0.5963], ["N", 0.4952, 0.3321, 0.5955], ["N", 0.6598, 0.6623, 0.5947], ["N", 0.8335, 0.9997, 0.6], ["N", 0.6589, 0.1634, 0.5975], ["N", 0.8309, 0.4956, 0.5979], ["N", 0.9983, 0.8317, 0.5956], ["N", 0.9913, 0.3286, 0.5964], ["Ga", 0.1665, 0.6664, 0.5543], ["Ga", 0.3333, 0.9994, 0.5552], ["Ga", 0.1658, 0.1662, 0.554], ["Ga", 0.3311, 0.4996, 0.5546], ["Ga", 0.4986, 0.8326, 0.5541], ["Ga", 0.4994, 0.3332, 0.5535], ["Ga", 0.6656, 0.6661, 0.553], ["Ga", 0.8345, 0.0005, 0.5552], ["Ga", 0.6655, 0.1658, 0.5545], ["Ga", 0.8337, 0.4991, 0.5544], ["Ga", 0.0008, 0.8342, 0.5538], ["Ga", 0.9991, 0.333, 0.5542], ["N", 0.0, 0.5, 0.5405], ["N", 0.1667, 0.8333, 0.5405], ["N", 0.0, 0.0, 0.5405], ["N", 0.1667, 0.3333, 0.5405], ["N", 0.3333, 0.6667, 0.5405], ["N", 0.3333, 0.1667, 0.5405], ["N", 0.5, 0.5, 0.5405], ["N", 0.6667, 0.8333, 0.5405], ["N", 0.5, 0.0, 0.5405], ["N", 0.6667, 0.3333, 0.5405], ["N", 0.8333, 0.6667, 0.5405], ["N", 0.8333, 0.1667, 0.5405], ["Ga", 0.0, 0.5, 0.4979], ["Ga", 0.1667, 0.8333, 0.4979], ["Ga", 0.0, 0.0, 0.4979], ["Ga", 0.1667, 0.3333, 0.4979], ["Ga", 0.3333, 0.6667, 0.4979], ["Ga", 0.3333, 0.1667, 0.4979], ["Ga", 0.5, 0.5, 0.4979], ["Ga", 0.6667, 0.8333, 0.4979], ["Ga", 0.5, 0.0, 0.4979], ["Ga", 0.6667, 0.3333, 0.4979], ["Ga", 0.8333, 0.6667, 0.4979], ["Ga", 0.8333, 0.1667, 0.4979], ["N", 0.1667, 0.6667, 0.4839], ["N", 0.3333, 1.0, 0.4839], ["N", 0.1667, 0.1667, 0.4839], ["N", 0.3333, 0.5, 0.4839], ["N", 0.5, 0.8333, 0.4839], ["N", 0.5, 0.3333, 0.4839], ["N", 0.6667, 0.6667, 0.4839], ["N", 0.8333, 1.0, 0.4839], ["N", 0.6667, 0.1667, 0.4839], ["N", 0.8333, 0.5, 0.4839], ["N", 0.0, 0.8333, 0.4839], ["N", 1.0, 0.3333, 0.4839], ["Ga", 0.1667, 0.6667, 0.4413], ["Ga", 0.3333, 1.0, 0.4413], ["Ga", 0.1667, 0.1667, 0.4413], ["Ga", 0.3333, 0.5, 0.4413], ["Ga", 0.5, 0.8333, 0.4413], ["Ga", 0.5, 0.3333, 0.4413], ["Ga", 0.6667, 0.6667, 0.4413], ["Ga", 0.8333, 1.0, 0.4413], ["Ga", 0.6667, 0.1667, 0.4413], ["Ga", 0.8333, 0.5, 0.4413], ["Ga", 0.0, 0.8333, 0.4413], ["Ga", 1.0, 0.3333, 0.4413], ["N", 0.0, 0.5, 0.4274], ["N", 0.1667, 0.8333, 0.4274], ["N", 0.0, 0.0, 0.4274], ["N", 0.1667, 0.3333, 0.4274], ["N", 0.3333, 0.6667, 0.4274], ["N", 0.3333, 0.1667, 0.4274], ["N", 0.5, 0.5, 0.4274], ["N", 0.6667, 0.8333, 0.4274], ["N", 0.5, 0.0, 0.4274], ["N", 0.6667, 0.3333, 0.4274], ["N", 0.8333, 0.6667, 0.4274], ["N", 0.8333, 0.1667, 0.4274], ["Ga", 0.0, 0.5, 0.3848], ["Ga", 0.1667, 0.8333, 0.3848], ["Ga", 0.0, 0.0, 0.3848], ["Ga", 0.1667, 0.3333, 0.3848], ["Ga", 0.3333, 0.6667, 0.3848], ["Ga", 0.3333, 0.1667, 0.3848], ["Ga", 0.5, 0.5, 0.3848], ["Ga", 0.6667, 0.8333, 0.3848], ["Ga", 0.5, 0.0, 0.3848], ["Ga", 0.6667, 0.3333, 0.3848], ["Ga", 0.8333, 0.6667, 0.3848], ["Ga", 0.8333, 0.1667, 0.3848], ["N", 0.1667, 0.6667, 0.3708], ["N", 0.3333, 1.0, 0.3708], ["N", 0.1667, 0.1667, 0.3708], ["N", 0.3333, 0.5, 0.3708], ["N", 0.5, 0.8333, 0.3708], ["N", 0.5, 0.3333, 0.3708], ["N", 0.6667, 0.6667, 0.3708], ["N", 0.8333, 1.0, 0.3708], ["N", 0.6667, 0.1667, 0.3708], ["N", 0.8333, 0.5, 0.3708], ["N", 0.0, 0.8333, 0.3708], ["N", 1.0, 0.3333, 0.3708], ["H", 0.3333, 1.0, 0.3486], ["H", 0.1667, 0.1667, 0.3486], ["H", 0.3333, 0.5, 0.3486], ["H", 0.5, 0.8333, 0.3486], ["H", 0.6667, 0.6667, 0.3486], ["H", 0.6667, 0.1667, 0.3486], ["H", 0.8333, 0.5, 0.3486], ["H", 0.0, 0.8333, 0.3486], ["H", 1.0, 0.3333, 0.3486], ["Ga", 0.0042, 0.4998, 0.0011], ["Ga", 0.1698, 0.8325, 0.998], ["Ga", 0.0066, 0.9987, 0.9986], ["Ga", 0.1771, 0.3327, 0.0009], ["Ga", 0.3384, 0.6665, 0.9968], ["Ga", 0.3375, 0.1674, 0.9998], ["Ga", 0.5065, 0.5077, 0.9981], ["Ga", 0.6742, 0.8384, 0.9996], ["Ga", 0.5018, 0.9999, 0.0047], ["Ga", 0.6712, 0.3347, 0.0012], ["Ga", 0.8375, 0.6629, 0.9981], ["Ga", 0.8374, 0.1631, 0.0054], ["N", 0.173, 0.6678, 0.0122], ["N", 0.3338, 0.999, 0.0146], ["N", 0.1703, 0.165, 0.0141], ["N", 0.3385, 0.5036, 0.013], ["N", 0.5027, 0.8313, 0.0138], ["N", 0.503, 0.3377, 0.0128], ["N", 0.6744, 0.6705, 0.0128], ["N", 0.8406, 0.9974, 0.0146], ["N", 0.6704, 0.1665, 0.015], ["N", 0.8382, 0.4993, 0.0144], ["N", 0.0031, 0.8299, 0.0125], ["N", 0.0063, 0.333, 0.0143], ["Ga", 0.1686, 0.6679, 0.0558], ["Ga", 0.3319, 0.9997, 0.057], ["Ga", 0.1667, 0.1659, 0.0565], ["Ga", 0.3346, 0.5012, 0.0561], ["Ga", 0.5, 0.8315, 0.0566], ["Ga", 0.4997, 0.3342, 0.056], ["Ga", 0.6681, 0.6668, 0.0558], ["Ga", 0.8344, 0.9979, 0.0572], ["Ga", 0.6669, 0.1673, 0.0579], ["Ga", 0.8342, 0.5007, 0.0568], ["Ga", 0.0003, 0.8325, 0.0556], ["Ga", 0.002, 0.3344, 0.0572], ["N", 0.0, 0.5, 0.0705], ["N", 0.1667, 0.8333, 0.0705], ["N", 0.0, 0.0, 0.0705], ["N", 0.1667, 0.3333, 0.0705], ["N", 0.3333, 0.6667, 0.0705], ["N", 0.3333, 0.1667, 0.0705], ["N", 0.5, 0.5, 0.0705], ["N", 0.6667, 0.8333, 0.0705], ["N", 0.5, 0.0, 0.0705], ["N", 0.6667, 0.3333, 0.0705], ["N", 0.8333, 0.6667, 0.0705], ["N", 0.8333, 0.1667, 0.0705], ["Ga", 0.0, 0.5, 0.1131], ["Ga", 0.1667, 0.8333, 0.1131], ["Ga", 0.0, 0.0, 0.1131], ["Ga", 0.1667, 0.3333, 0.1131], ["Ga", 0.3333, 0.6667, 0.1131], ["Ga", 0.3333, 0.1667, 0.1131], ["Ga", 0.5, 0.5, 0.1131], ["Ga", 0.6667, 0.8333, 0.1131], ["Ga", 0.5, 0.0, 0.1131], ["Ga", 0.6667, 0.3333, 0.1131], ["Ga", 0.8333, 0.6667, 0.1131], ["Ga", 0.8333, 0.1667, 0.1131], ["N", 0.1667, 0.6667, 0.1271], ["N", 0.3333, 1.0, 0.1271], ["N", 0.1667, 0.1667, 0.1271], ["N", 0.3333, 0.5, 0.1271], ["N", 0.5, 0.8333, 0.1271], ["N", 0.5, 0.3333, 0.1271], ["N", 0.6667, 0.6667, 0.1271], ["N", 0.8333, 1.0, 0.1271], ["N", 0.6667, 0.1667, 0.1271], ["N", 0.8333, 0.5, 0.1271], ["N", 0.0, 0.8333, 0.1271], ["N", 1.0, 0.3333, 0.1271], ["Ga", 0.1667, 0.6667, 0.1697], ["Ga", 0.3333, 1.0, 0.1697], ["Ga", 0.1667, 0.1667, 0.1697], ["Ga", 0.3333, 0.5, 0.1697], ["Ga", 0.5, 0.8333, 0.1697], ["Ga", 0.5, 0.3333, 0.1697], ["Ga", 0.6667, 0.6667, 0.1697], ["Ga", 0.8333, 1.0, 0.1697], ["Ga", 0.6667, 0.1667, 0.1697], ["Ga", 0.8333, 0.5, 0.1697], ["Ga", 0.0, 0.8333, 0.1697], ["Ga", 1.0, 0.3333, 0.1697], ["N", 0.0, 0.5, 0.1836], ["N", 0.1667, 0.8333, 0.1836], ["N", 0.0, 0.0, 0.1836], ["N", 0.1667, 0.3333, 0.1836], ["N", 0.3333, 0.6667, 0.1836], ["N", 0.3333, 0.1667, 0.1836], ["N", 0.5, 0.5, 0.1836], ["N", 0.6667, 0.8333, 0.1836], ["N", 0.5, 0.0, 0.1836], ["N", 0.6667, 0.3333, 0.1836], ["N", 0.8333, 0.6667, 0.1836], ["N", 0.8333, 0.1667, 0.1836], ["Ga", 0.0, 0.5, 0.2262], ["Ga", 0.1667, 0.8333, 0.2262], ["Ga", 0.0, 0.0, 0.2262], ["Ga", 0.1667, 0.3333, 0.2262], ["Ga", 0.3333, 0.6667, 0.2262], ["Ga", 0.3333, 0.1667, 0.2262], ["Ga", 0.5, 0.5, 0.2262], ["Ga", 0.6667, 0.8333, 0.2262], ["Ga", 0.5, 0.0, 0.2262], ["Ga", 0.6667, 0.3333, 0.2262], ["Ga", 0.8333, 0.6667, 0.2262], ["Ga", 0.8333, 0.1667, 0.2262], ["N", 0.1667, 0.6667, 0.2402], ["N", 0.3333, 1.0, 0.2402], ["N", 0.1667, 0.1667, 0.2402], ["N", 0.3333, 0.5, 0.2402], ["N", 0.5, 0.8333, 0.2402], ["N", 0.5, 0.3333, 0.2402], ["N", 0.6667, 0.6667, 0.2402], ["N", 0.8333, 1.0, 0.2402], ["N", 0.6667, 0.1667, 0.2402], ["N", 0.8333, 0.5, 0.2402], ["N", 0.0, 0.8333, 0.2402], ["N", 1.0, 0.3333, 0.2402], ["H", 0.3333, 1.0, 0.2624], ["H", 0.1667, 0.1667, 0.2624], ["H", 0.3333, 0.5, 0.2624], ["H", 0.5, 0.8333, 0.2624], ["H", 0.6667, 0.6667, 0.2624], ["H", 0.6667, 0.1667, 0.2624], ["H", 0.8333, 0.5, 0.2624], ["H", 0.0, 0.8333, 0.2624], ["H", 1.0, 0.3333, 0.2624], ["O", 0.5783, 0.7098, 0.9034], ["O", 0.7811, 0.2725, 0.755], ["O", 0.2709, 0.9975, 0.6846], ["Ge", 0.2234, 0.5841, 0.84], ["Ge", 0.7592, 0.0173, 0.9373], ["Ge", 0.8148, 0.2748, 0.8964], ["O", 0.9716, 0.6791, 0.6942], ["N", 0.6439, 0.5382, 0.6902], ["Ge", 0.7973, 0.5519, 0.7076], ["O", 0.1148, 0.7701, 0.6505], ["N", 0.0302, 0.4702, 0.7545], ["O", 0.0599, 0.548, 0.821], ["Ge", 0.6608, 0.4637, 0.7774], ["Ge", 0.162, 0.1555, 0.8056], ["N", 0.0943, 0.9957, 0.8799], ["O", 0.1384, 0.4519, 0.8668], ["N", 0.8511, 0.8409, 0.6892], ["Ge", 0.8762, 0.8582, 0.8226], ["O", 0.7005, 0.3121, 0.8699], ["N", 0.6945, 0.1239, 0.9187], ["O", 0.1845, 0.6054, 0.7063], ["O", 0.2021, 0.2552, 0.8359], ["O", 0.8058, 0.9721, 0.7372], ["N", 0.8008, 0.4689, 0.8018], ["Ge", 0.4008, 0.8676, 0.8693], ["O", 0.4198, 0.8687, 0.7042], ["O", 0.1155, 0.7333, 0.882], ["Ge", 0.494, 0.386, 0.6712], ["Ge", 0.8994, 0.3808, 0.7843], ["Ge", 0.4062, 0.0183, 0.7073], ["O", 0.6157, 0.3195, 0.651], ["O", 0.4827, 0.5053, 0.6479], ["O", 0.2848, 0.7646, 0.7618], ["Ge", 0.5843, 0.168, 0.9409], ["N", 0.3619, 0.6952, 0.952], ["O", 0.4976, 0.1958, 0.9125], ["Ge", 0.3988, 0.1102, 0.7757], ["Ge", 0.9163, 0.7502, 0.7632], ["Ge", 0.3542, 0.8546, 0.9449], ["N", 0.954, 0.7608, 0.8378], ["O", 0.515, 0.5499, 0.9587], ["O", 0.3359, 0.6872, 0.8723], ["Ge", 0.7492, 0.9867, 0.8717], ["La", 0.1361, 0.5833, 0.9096], ["Ge", 0.6773, 0.7098, 0.6754], ["N", 0.196, 0.0551, 0.9034], ["O", 0.5343, 0.9826, 0.6515], ["O", 0.0364, 0.7274, 0.7827], ["O", 0.2249, 0.2833, 0.7767], ["O", 0.3916, 0.9013, 0.9078], ["N", 0.7603, 0.848, 0.8524], ["N", 0.8186, 0.4022, 0.6992], ["O", 0.0867, 0.253, 0.6479], ["Ge", 0.2275, 0.1315, 0.68], ["La", 0.124, 0.2289, 0.8803], ["O", 0.4995, 0.0103, 0.9621], ["O", 0.013, 0.8926, 0.7411], ["Ge", 0.1788, 0.0072, 0.9446], ["O", 0.5427, 0.8174, 0.7876], ["O", 0.3731, 0.2851, 0.6982], ["O", 0.8686, 0.4501, 0.911], ["O", 0.5477, 0.2781, 0.7813], ["La", 0.6607, 0.1797, 0.8263], ["Ge", 0.012, 0.3181, 0.9516], ["O", 0.4264, 0.2755, 0.8682], ["Ge", 0.395, 0.8273, 0.7927], ["Ge", 0.4902, 0.8278, 0.6722], ["Ge", 0.2069, 0.6008, 0.7447], ["Ge", 0.999, 0.3219, 0.6668], ["O", 0.0252, 0.994, 0.9581], ["O", 0.551, 0.7386, 0.6968], ["O", 0.0148, 0.4733, 0.9603], ["O", 0.5275, 0.5144, 0.7793], ["O", 0.6366, 0.5454, 0.8589], ["O", 0.8585, 0.723, 0.8973], ["Ge", 0.7046, 0.6991, 0.881], ["Ge", 0.0132, 0.8081, 0.8759], ["O", 0.6375, 0.4786, 0.9138], ["O", 0.8694, 0.2506, 0.8084], ["O", 0.3084, 0.543, 0.8115], ["O", 0.0893, 0.1088, 0.7026], ["O", 0.8478, 0.6332, 0.9582], ["O", 0.8691, 0.1547, 0.9635], ["Ge", 0.6992, 0.2594, 0.6757], ["O", 0.2536, 0.0678, 0.7969], ["N", 0.0433, 0.4895, 0.6514], ["O", 0.5752, 0.1564, 0.7009], ["O", 0.9907, 0.3065, 0.9129], ["O", 0.311, 0.7783, 0.8267], ["O", 0.83, 0.987, 0.9051], ["O", 0.623, 0.795, 0.648], ["O", 0.3782, 0.0112, 0.8582], ["Ge", 0.5991, 0.3953, 0.8802], ["O", 0.8222, 0.697, 0.6456], ["O", 0.9784, 0.2786, 0.7038], ["N", 0.191, 0.8464, 0.9547], ["O", 0.5847, 0.9623, 0.8595], ["O", 0.9837, 0.0255, 0.8075], ["Ge", 0.1459, 0.6471, 0.6718], ["O", 0.3286, 0.1495, 0.9597], ["Ge", 0.9047, 0.3529, 0.7269], ["Ge", 0.3652, 0.1112, 0.8868], ["Ge", 0.9365, 0.9678, 0.718], ["O", 0.813, 0.2182, 0.6534], ["O", 0.3316, 0.22, 0.6477], ["Ge", 0.7639, 0.4823, 0.9383], ["La", 0.6172, 0.7575, 0.749], ["O", 0.8423, 0.1746, 0.8656], ["O", 0.3364, 0.5499, 0.7508], ["O", 0.7996, 0.7672, 0.7887], ["O", 0.0723, 0.9793, 0.6494], ["O", 0.4689, 0.0142, 0.7924], ["O", 0.3248, 0.7035, 0.6534], ["Ge", 0.3428, 0.4604, 0.7831], ["Ge", 0.9736, 0.8065, 0.6676], ["N", 0.6818, 0.3257, 0.9604], ["Ge", 0.9639, 0.6327, 0.8155], ["Ge", 0.5338, 0.6983, 0.9419], ["O", 0.3546, 0.0559, 0.7404], ["N", 0.7729, 0.5872, 0.7463], ["O", 0.168, 0.3286, 0.9596], ["N", 0.6727, 0.8607, 0.9578]]}, "structure_after_r2scan": {"lattice_angstrom": [[9.567, 5.524, 0.0], [-9.567, 5.524, 0.0], [0.0, 0.0, 45.921]], "sites_fractional": [["Ga", 0.0029, 0.5011, 0.612], ["Ga", 0.1633, 0.8313, 0.6099], ["Ga", 0.0073, 0.002, 0.6121], ["Ga", 0.1597, 0.3279, 0.6113], ["Ga", 0.3302, 0.6692, 0.6125], ["Ga", 0.3311, 0.1698, 0.6099], ["Ga", 0.4945, 0.5013, 0.6089], ["Ga", 0.6635, 0.8308, 0.6092], ["Ga", 0.5002, 0.9961, 0.6131], ["Ga", 0.6604, 0.335, 0.6098], ["Ga", 0.83, 0.6684, 0.6074], ["Ga", 0.8274, 0.1693, 0.6115], ["N", 0.1659, 0.667, 0.5967], ["N", 0.3336, 0.0004, 0.5991], ["N", 0.1647, 0.1669, 0.596], ["N", 0.3242, 0.4996, 0.5981], ["N", 0.4966, 0.8316, 0.5966], ["N", 0.4978, 0.3356, 0.5958], ["N", 0.6621, 0.6656, 0.595], ["N", 0.8354, 0.003, 0.5998], ["N", 0.6616, 0.1669, 0.5979], ["N", 0.833, 0.4992, 0.5981], ["N", 0.0002, 0.8349, 0.5956], ["N", 0.9941, 0.3314, 0.597], ["Ga", 0.1669, 0.6664, 0.5544], ["Ga", 0.3339, 0.0, 0.5552], ["Ga", 0.1661, 0.1668, 0.5541], ["Ga", 0.3312, 0.5002, 0.5549], ["Ga", 0.4987, 0.8328, 0.5544], ["Ga", 0.4998, 0.3337, 0.5537], ["Ga", 0.6658, 0.6665, 0.5533], ["Ga", 0.8346, 0.001, 0.5553], ["Ga", 0.6657, 0.1661, 0.5547], ["Ga", 0.834, 0.4995, 0.5546], ["Ga", 0.0008, 0.8344, 0.5538], ["Ga", 0.9994, 0.3332, 0.5546], ["N", 0.0, 0.5, 0.5405], ["N", 0.1667, 0.8333, 0.5405], ["N", 0.0, 0.0, 0.5405], ["N", 0.1667, 0.3333, 0.5405], ["N", 0.3333, 0.6667, 0.5405], ["N", 0.3333, 0.1667, 0.5405], ["N", 0.5, 0.5, 0.5405], ["N", 0.6667, 0.8333, 0.5405], ["N", 0.5, 0.0, 0.5405], ["N", 0.6667, 0.3333, 0.5405], ["N", 0.8333, 0.6667, 0.5405], ["N", 0.8333, 0.1667, 0.5405], ["Ga", 0.0, 0.5, 0.4979], ["Ga", 0.1667, 0.8333, 0.4979], ["Ga", 0.0, 0.0, 0.4979], ["Ga", 0.1667, 0.3333, 0.4979], ["Ga", 0.3333, 0.6667, 0.4979], ["Ga", 0.3333, 0.1667, 0.4979], ["Ga", 0.5, 0.5, 0.4979], ["Ga", 0.6667, 0.8333, 0.4979], ["Ga", 0.5, 0.0, 0.4979], ["Ga", 0.6667, 0.3333, 0.4979], ["Ga", 0.8333, 0.6667, 0.4979], ["Ga", 0.8333, 0.1667, 0.4979], ["N", 0.1667, 0.6667, 0.4839], ["N", 0.3333, 1.0, 0.4839], ["N", 0.1667, 0.1667, 0.4839], ["N", 0.3333, 0.5, 0.4839], ["N", 0.5, 0.8333, 0.4839], ["N", 0.5, 0.3333, 0.4839], ["N", 0.6667, 0.6667, 0.4839], ["N", 0.8333, 1.0, 0.4839], ["N", 0.6667, 0.1667, 0.4839], ["N", 0.8333, 0.5, 0.4839], ["N", 0.0, 0.8333, 0.4839], ["N", 1.0, 0.3333, 0.4839], ["Ga", 0.1667, 0.6667, 0.4413], ["Ga", 0.3333, 1.0, 0.4413], ["Ga", 0.1667, 0.1667, 0.4413], ["Ga", 0.3333, 0.5, 0.4413], ["Ga", 0.5, 0.8333, 0.4413], ["Ga", 0.5, 0.3333, 0.4413], ["Ga", 0.6667, 0.6667, 0.4413], ["Ga", 0.8333, 1.0, 0.4413], ["Ga", 0.6667, 0.1667, 0.4413], ["Ga", 0.8333, 0.5, 0.4413], ["Ga", 0.0, 0.8333, 0.4413], ["Ga", 1.0, 0.3333, 0.4413], ["N", 0.0, 0.5, 0.4274], ["N", 0.1667, 0.8333, 0.4274], ["N", 0.0, 0.0, 0.4274], ["N", 0.1667, 0.3333, 0.4274], ["N", 0.3333, 0.6667, 0.4274], ["N", 0.3333, 0.1667, 0.4274], ["N", 0.5, 0.5, 0.4274], ["N", 0.6667, 0.8333, 0.4274], ["N", 0.5, 0.0, 0.4274], ["N", 0.6667, 0.3333, 0.4274], ["N", 0.8333, 0.6667, 0.4274], ["N", 0.8333, 0.1667, 0.4274], ["Ga", 0.0, 0.5, 0.3848], ["Ga", 0.1667, 0.8333, 0.3848], ["Ga", 0.0, 0.0, 0.3848], ["Ga", 0.1667, 0.3333, 0.3848], ["Ga", 0.3333, 0.6667, 0.3848], ["Ga", 0.3333, 0.1667, 0.3848], ["Ga", 0.5, 0.5, 0.3848], ["Ga", 0.6667, 0.8333, 0.3848], ["Ga", 0.5, 0.0, 0.3848], ["Ga", 0.6667, 0.3333, 0.3848], ["Ga", 0.8333, 0.6667, 0.3848], ["Ga", 0.8333, 0.1667, 0.3848], ["N", 0.1667, 0.6667, 0.3708], ["N", 0.3333, 1.0, 0.3708], ["N", 0.1667, 0.1667, 0.3708], ["N", 0.3333, 0.5, 0.3708], ["N", 0.5, 0.8333, 0.3708], ["N", 0.5, 0.3333, 0.3708], ["N", 0.6667, 0.6667, 0.3708], ["N", 0.8333, 1.0, 0.3708], ["N", 0.6667, 0.1667, 0.3708], ["N", 0.8333, 0.5, 0.3708], ["N", 0.0, 0.8333, 0.3708], ["N", 1.0, 0.3333, 0.3708], ["H", 0.3333, 1.0, 0.3486], ["H", 0.1667, 0.1667, 0.3486], ["H", 0.3333, 0.5, 0.3486], ["H", 0.5, 0.8333, 0.3486], ["H", 0.6667, 0.6667, 0.3486], ["H", 0.6667, 0.1667, 0.3486], ["H", 0.8333, 0.5, 0.3486], ["H", 0.0, 0.8333, 0.3486], ["H", 1.0, 0.3333, 0.3486], ["Ga", 0.0028, 0.4987, 0.0007], ["Ga", 0.1686, 0.8337, 0.9979], ["Ga", 0.0049, 0.9992, 0.9993], ["Ga", 0.1742, 0.3326, 0.0013], ["Ga", 0.3362, 0.667, 0.9966], ["Ga", 0.3356, 0.1679, 0.0005], ["Ga", 0.5045, 0.508, 0.9984], ["Ga", 0.6721, 0.8385, 0.9995], ["Ga", 0.4999, 0.9999, 0.0042], ["Ga", 0.6697, 0.3358, 0.0012], ["Ga", 0.8361, 0.6634, 0.9983], ["Ga", 0.8364, 0.1636, 0.005], ["N", 0.1709, 0.6678, 0.0122], ["N", 0.3331, 0.9996, 0.015], ["N", 0.1687, 0.1655, 0.0148], ["N", 0.3366, 0.5041, 0.0132], ["N", 0.5008, 0.8317, 0.0139], ["N", 0.5017, 0.3386, 0.0133], ["N", 0.6734, 0.6712, 0.0131], ["N", 0.8387, 0.9977, 0.0148], ["N", 0.6692, 0.1666, 0.0148], ["N", 0.8377, 0.4995, 0.0145], ["N", 0.0019, 0.8301, 0.0129], ["N", 0.0042, 0.3327, 0.0149], ["Ga", 0.1683, 0.6678, 0.0556], ["Ga", 0.3319, 0.9996, 0.057], ["Ga", 0.1666, 0.1661, 0.0568], ["Ga", 0.3343, 0.5015, 0.056], ["Ga", 0.4996, 0.8317, 0.0565], ["Ga", 0.4995, 0.3345, 0.0561], ["Ga", 0.668, 0.6671, 0.0558], ["Ga", 0.8341, 0.998, 0.0572], ["Ga", 0.6667, 0.1672, 0.0576], ["Ga", 0.8342, 0.5008, 0.0567], ["Ga", 0.0002, 0.8324, 0.0557], ["Ga", 0.0015, 0.3343, 0.0573], ["N", 0.0, 0.5, 0.0705], ["N", 0.1667, 0.8333, 0.0705], ["N", 0.0, 0.0, 0.0705], ["N", 0.1667, 0.3333, 0.0705], ["N", 0.3333, 0.6667, 0.0705], ["N", 0.3333, 0.1667, 0.0705], ["N", 0.5, 0.5, 0.0705], ["N", 0.6667, 0.8333, 0.0705], ["N", 0.5, 0.0, 0.0705], ["N", 0.6667, 0.3333, 0.0705], ["N", 0.8333, 0.6667, 0.0705], ["N", 0.8333, 0.1667, 0.0705], ["Ga", 0.0, 0.5, 0.1131], ["Ga", 0.1667, 0.8333, 0.1131], ["Ga", 0.0, 0.0, 0.1131], ["Ga", 0.1667, 0.3333, 0.1131], ["Ga", 0.3333, 0.6667, 0.1131], ["Ga", 0.3333, 0.1667, 0.1131], ["Ga", 0.5, 0.5, 0.1131], ["Ga", 0.6667, 0.8333, 0.1131], ["Ga", 0.5, 0.0, 0.1131], ["Ga", 0.6667, 0.3333, 0.1131], ["Ga", 0.8333, 0.6667, 0.1131], ["Ga", 0.8333, 0.1667, 0.1131], ["N", 0.1667, 0.6667, 0.1271], ["N", 0.3333, 1.0, 0.1271], ["N", 0.1667, 0.1667, 0.1271], ["N", 0.3333, 0.5, 0.1271], ["N", 0.5, 0.8333, 0.1271], ["N", 0.5, 0.3333, 0.1271], ["N", 0.6667, 0.6667, 0.1271], ["N", 0.8333, 1.0, 0.1271], ["N", 0.6667, 0.1667, 0.1271], ["N", 0.8333, 0.5, 0.1271], ["N", 0.0, 0.8333, 0.1271], ["N", 1.0, 0.3333, 0.1271], ["Ga", 0.1667, 0.6667, 0.1697], ["Ga", 0.3333, 1.0, 0.1697], ["Ga", 0.1667, 0.1667, 0.1697], ["Ga", 0.3333, 0.5, 0.1697], ["Ga", 0.5, 0.8333, 0.1697], ["Ga", 0.5, 0.3333, 0.1697], ["Ga", 0.6667, 0.6667, 0.1697], ["Ga", 0.8333, 1.0, 0.1697], ["Ga", 0.6667, 0.1667, 0.1697], ["Ga", 0.8333, 0.5, 0.1697], ["Ga", 0.0, 0.8333, 0.1697], ["Ga", 1.0, 0.3333, 0.1697], ["N", 0.0, 0.5, 0.1836], ["N", 0.1667, 0.8333, 0.1836], ["N", 0.0, 0.0, 0.1836], ["N", 0.1667, 0.3333, 0.1836], ["N", 0.3333, 0.6667, 0.1836], ["N", 0.3333, 0.1667, 0.1836], ["N", 0.5, 0.5, 0.1836], ["N", 0.6667, 0.8333, 0.1836], ["N", 0.5, 0.0, 0.1836], ["N", 0.6667, 0.3333, 0.1836], ["N", 0.8333, 0.6667, 0.1836], ["N", 0.8333, 0.1667, 0.1836], ["Ga", 0.0, 0.5, 0.2262], ["Ga", 0.1667, 0.8333, 0.2262], ["Ga", 0.0, 0.0, 0.2262], ["Ga", 0.1667, 0.3333, 0.2262], ["Ga", 0.3333, 0.6667, 0.2262], ["Ga", 0.3333, 0.1667, 0.2262], ["Ga", 0.5, 0.5, 0.2262], ["Ga", 0.6667, 0.8333, 0.2262], ["Ga", 0.5, 0.0, 0.2262], ["Ga", 0.6667, 0.3333, 0.2262], ["Ga", 0.8333, 0.6667, 0.2262], ["Ga", 0.8333, 0.1667, 0.2262], ["N", 0.1667, 0.6667, 0.2402], ["N", 0.3333, 1.0, 0.2402], ["N", 0.1667, 0.1667, 0.2402], ["N", 0.3333, 0.5, 0.2402], ["N", 0.5, 0.8333, 0.2402], ["N", 0.5, 0.3333, 0.2402], ["N", 0.6667, 0.6667, 0.2402], ["N", 0.8333, 1.0, 0.2402], ["N", 0.6667, 0.1667, 0.2402], ["N", 0.8333, 0.5, 0.2402], ["N", 0.0, 0.8333, 0.2402], ["N", 1.0, 0.3333, 0.2402], ["H", 0.3333, 1.0, 0.2624], ["H", 0.1667, 0.1667, 0.2624], ["H", 0.3333, 0.5, 0.2624], ["H", 0.5, 0.8333, 0.2624], ["H", 0.6667, 0.6667, 0.2624], ["H", 0.6667, 0.1667, 0.2624], ["H", 0.8333, 0.5, 0.2624], ["H", 0.0, 0.8333, 0.2624], ["H", 1.0, 0.3333, 0.2624], ["O", 0.5681, 0.7071, 0.9034], ["O", 0.7954, 0.281, 0.7577], ["O", 0.2708, 0.0056, 0.6857], ["Ge", 0.2241, 0.588, 0.84], ["Ge", 0.751, 0.0181, 0.9371], ["Ge", 0.8097, 0.2778, 0.8957], ["O", 0.9865, 0.6886, 0.6936], ["N", 0.651, 0.5473, 0.6911], ["Ge", 0.8065, 0.5633, 0.7082], ["O", 0.1189, 0.7822, 0.6498], ["N", 0.0395, 0.4867, 0.755], ["O", 0.0672, 0.566, 0.8218], ["Ge", 0.666, 0.4757, 0.7781], ["Ge", 0.1665, 0.1728, 0.8045], ["N", 0.0814, 0.9975, 0.883], ["O", 0.1325, 0.4521, 0.8661], ["N", 0.858, 0.8408, 0.6913], ["Ge", 0.8762, 0.8686, 0.8236], ["O", 0.6951, 0.3143, 0.8697], ["N", 0.6927, 0.1307, 0.9195], ["O", 0.1941, 0.62, 0.7065], ["O", 0.2303, 0.2771, 0.8344], ["O", 0.8123, 0.9863, 0.7366], ["N", 0.8098, 0.4796, 0.8026], ["Ge", 0.3903, 0.8703, 0.8674], ["O", 0.4289, 0.8798, 0.705], ["O", 0.1069, 0.7375, 0.8854], ["Ge", 0.5035, 0.3954, 0.6717], ["Ge", 0.9174, 0.4011, 0.7856], ["Ge", 0.4113, 0.0275, 0.7069], ["O", 0.6256, 0.3305, 0.6517], ["O", 0.4926, 0.5152, 0.6484], ["O", 0.2863, 0.7777, 0.7634], ["Ge", 0.578, 0.1702, 0.9408], ["N", 0.3581, 0.6979, 0.9528], ["O", 0.4864, 0.1925, 0.9132], ["Ge", 0.4013, 0.1222, 0.7757], ["Ge", 0.9263, 0.7682, 0.763], ["Ge", 0.3497, 0.8562, 0.9439], ["N", 0.9489, 0.7671, 0.8395], ["O", 0.5126, 0.5541, 0.9595], ["O", 0.3275, 0.6891, 0.8724], ["Ge", 0.7347, 0.9857, 0.8711], ["La", 0.1325, 0.5813, 0.9089], ["Ge", 0.6827, 0.7172, 0.6755], ["N", 0.1901, 0.0619, 0.9049], ["O", 0.5362, 0.9901, 0.6522], ["O", 0.0428, 0.7483, 0.7848], ["O", 0.2145, 0.2992, 0.776], ["O", 0.3926, 0.8997, 0.9075], ["N", 0.7533, 0.8502, 0.8528], ["N", 0.8221, 0.409, 0.7012], ["O", 0.1051, 0.2725, 0.6499], ["Ge", 0.233, 0.1434, 0.6797], ["La", 0.0949, 0.2166, 0.873], ["O", 0.4953, 0.0118, 0.9622], ["O", 0.024, 0.916, 0.7425], ["Ge", 0.1756, 0.0116, 0.9447], ["O", 0.5517, 0.8386, 0.7881], ["O", 0.3789, 0.2945, 0.6983], ["O", 0.8652, 0.4516, 0.9119], ["O", 0.5505, 0.2874, 0.7838], ["La", 0.6751, 0.1955, 0.8238], ["Ge", 0.0117, 0.3148, 0.9505], ["O", 0.4221, 0.2802, 0.8688], ["Ge", 0.4005, 0.8424, 0.7933], ["Ge", 0.4918, 0.833, 0.6724], ["Ge", 0.2148, 0.618, 0.7445], ["Ge", 0.0067, 0.3322, 0.6678], ["O", 0.0215, 0.9936, 0.9594], ["O", 0.557, 0.7466, 0.6972], ["O", 0.0136, 0.4688, 0.9607], ["O", 0.5296, 0.5263, 0.78], ["O", 0.6313, 0.5493, 0.8586], ["O", 0.8471, 0.7233, 0.8983], ["Ge", 0.6972, 0.7021, 0.8806], ["Ge", 0.0053, 0.812, 0.8777], ["O", 0.6288, 0.4763, 0.9136], ["O", 0.8937, 0.2746, 0.8108], ["O", 0.3161, 0.5586, 0.8118], ["O", 0.0961, 0.1221, 0.7026], ["O", 0.8423, 0.6325, 0.9588], ["O", 0.8682, 0.1536, 0.9636], ["Ge", 0.707, 0.2675, 0.6764], ["O", 0.2471, 0.0777, 0.794], ["N", 0.0413, 0.4972, 0.6526], ["O", 0.58, 0.1685, 0.7017], ["O", 0.9902, 0.306, 0.9123], ["O", 0.3191, 0.7919, 0.8278], ["O", 0.8142, 0.9827, 0.9048], ["O", 0.6325, 0.8076, 0.6487], ["O", 0.3589, 0.0095, 0.8591], ["Ge", 0.5948, 0.3992, 0.8791], ["O", 0.8271, 0.7061, 0.6461], ["O", 0.9876, 0.291, 0.705], ["N", 0.1902, 0.852, 0.9554], ["O", 0.5751, 0.9695, 0.8592], ["O", 0.9911, 0.0499, 0.8167], ["Ge", 0.1378, 0.6562, 0.6731], ["O", 0.3249, 0.1515, 0.9609], ["Ge", 0.9119, 0.3621, 0.7284], ["Ge", 0.3565, 0.1167, 0.8869], ["Ge", 0.9435, 0.9809, 0.7176], ["O", 0.8203, 0.2219, 0.6547], ["O", 0.34, 0.226, 0.6479], ["Ge", 0.7572, 0.4842, 0.9378], ["La", 0.6226, 0.7732, 0.7492], ["O", 0.8349, 0.1739, 0.8654], ["O", 0.3454, 0.57, 0.7512], ["O", 0.8113, 0.7917, 0.7886], ["O", 0.071, 0.9907, 0.6501], ["O", 0.4673, 0.0272, 0.7947], ["O", 0.3272, 0.7099, 0.6538], ["Ge", 0.3458, 0.4734, 0.7828], ["Ge", 0.9807, 0.8173, 0.6673], ["N", 0.6734, 0.3285, 0.9606], ["Ge", 0.9655, 0.6456, 0.8162], ["Ge", 0.5282, 0.6996, 0.9417], ["O", 0.3647, 0.0645, 0.7406], ["N", 0.7857, 0.6045, 0.7468], ["O", 0.166, 0.3266, 0.9608], ["N", 0.6674, 0.8621, 0.9581]]}, "definitions": "The barrier for holes is the channel's valence edge less the insulator's, and that for electrons is the insulator's conduction edge less the channel's. By our own rule, the glass's valence edge passes over one filled level for every 20 anions, which in oxides usually puts it 0.2 to 0.7 eV under the highest, and with nitrogen can put it further. Its conduction edge passes over up to as many empty levels that are spread over fewer than ten atoms.", "run_times": ["r²SCAN and HSE06 on the channel's crystal (4 atoms): 11 s on 16 vCPUs (Intel Xeon).", "melt, quench and vibrations of the glass with PET-MAD, 6 runs (111 atoms): 2,369 to 2,764 s each on 4 vCPUs (AMD EPYC).", "r²SCAN relaxation of the glass in the DFT code, 6 runs (111 atoms): 261 to 869 s each on 16 vCPUs (AMD EPYC, Intel Xeon).", "levels of the glass in the DFT code, once with HSE06 and twice with dielectric-dependent PBE0, 6 runs (111 atoms): 520 to 758 s each on 16 vCPUs (AMD EPYC, Intel Xeon).", "melt and quench of the insulator on the channel with PET-MAD, 10 runs (290 atoms): 1,099 to 2,039 s each on 16 vCPUs (AMD EPYC).", "r²SCAN relaxation of the stack in the DFT code, 10 runs (380 atoms): 411 to 968 s each on 16 vCPUs (AMD EPYC, Intel Xeon)."]}